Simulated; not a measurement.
{"about": "The threshold displacement energy is the least kinetic energy that one atom of a crystal has to be given for a defect to be left behind. It decides which ions and electrons damage the crystal in plasma etching, ion implantation and electron microscopy, and it depends strongly on the direction of the kick. This record gathers one atom's thresholds in all the directions that were calculated, each of which has a record of its own. Simulators of implantation and radiation damage take the mean over directions. The damage may be among any of the crystal's elements, and not only the struck one.", "case": "As, bonded to 2 Ga and 2 In, in InGaAs2 (CuAu-ordered zinc blende structure)", "method": "Born–Oppenheimer molecular dynamics in r²SCAN, in VASP (plane waves to 300 eV, the PAW files In_d_GW, Ga, As, one mean-value k-point, no spin, and Gaussian smearing of 0.1 eV), in a cell of 144 atoms at the lattice constants of r²SCAN. One atom of the relaxed crystal is given the kick, and our own velocity Verlet integrator moves the atoms on VASP's forces. Friction on the half of the atoms that lie farthest from the kick stands in for the rest of the crystal. A trajectory ends once every atom is back on a site of its own element, though not necessarily its first one, or once the damage has stopped changing. What is left is then relaxed, and counts as damage if an atom is still out of place and the cell lies over 0.5 eV above the perfect one. The kick is raised in strides of 20%, or more while no atom gets far, and the first stride that leaves damage is halved. Where an atom first went over 1.8 bonds and came back, at under two thirds of the threshold, the kicks 9.5% on either side are tried too. This ordered crystal stands in for the alloy in chips, which is random.", "limits": "The nuclei are classical and start at rest, with no thermal or zero-point motion, which would blur the threshold. The electrons stay in their lowest state without spin, so excited states and doping play no part. The cell as a whole is neutral, though a vacancy and an interstitial in it can take opposite charges. Damage counts as lasting if it's still there at the end, however small the barrier to its healing, so much of it may not survive at room temperature. A stronger kick doesn't always leave more damage, and a narrow window of damage can be missed between the kicks that were tried, or below them.", "tests_of_the_method": "The cell's size, the friction and the rules for ending a trajectory were tested without DFT, on 180 thresholds in eight classical models of Si, diamond, SiC, GaN, CdTe, quartz and MgO, against longer runs in cells of about 4,000 atoms with no friction, and with the damage relaxed in both. Of the thresholds for any damage, 60% were the same and 86% within 20%, but 8% differed by over a factor of 1.5, and those for a vacancy and an interstitial did about as well. In the same models a search in steps of 9.5% found a lower window of damage in a tenth of the cases, a median 30% lower. The PAW files' errors at short range are from two free atoms' energy in r²SCAN, in VASP at 400 eV, less that with all electrons, in PySCF. Of 24 relaxed vacancy–interstitial pairs that were drawn at random (in Al2O3, AlN, GaAs, Ge, MgO, Si3N4, SiC, SiGe, SiO2), and run for 0.5 ps at about 250 K, 24 lasted. ", "lab_check": "In tetrahedral semiconductors this method passed its check against measurements. It sets r²SCAN's least threshold for a vacancy and an interstitial, over 10 to 16 directions, against one study's least threshold for each atom, as measured by irradiation with electrons: Si in Si, 10.4 against 12.9 eV (−19%, Loferski and Rappaport, Phys. Rev. 111, 432 (1958)); Ge in Ge, 9.52 against 14.5 eV (−34%, Loferski and Rappaport, Phys. Rev. 111, 432 (1958)); C in diamond, 31.1 against 35 eV (−11%, Phys. Rev. B 14, 3690 (1976)); C in SiC (3C), 18 against 21 eV (−14%, Limoge, C. R. Physique 9, 370 (2008)); As in GaAs, 10.4 against 10 eV (+4%, Barry et al., IEEE Trans. Nucl. Sci. 37, 1726 (1990)); P in InP, 10.4 against 8 eV (+30%, Massarani and Bourgoin, Phys. Rev. B 34, 2470 (1986)); Ga in GaN, 23.7 against 19 eV (+25%, IEEE Trans. Nucl. Sci. (2002)). The median error is 19%, against a pass mark of 25%. Of the 13 pairs whose measured values differ by a factor of 1.5 or more, 11 are in the right order, against a mark of 80%, and the error in their log ratios is 32% of those ratios' size, against a mark of 50%. Our rule for an empty site was changed after InP's first results had been seen. That is 7 of the 14 atoms that were planned, and the rest were left out for their cost and their little use in chips. Indium in InP wasn't among them, as its two measurements disagree (3 to 4 eV, and 6.7), but our 10.4 eV is at least 55% over both, and with 6.7 the pairs' order would just miss its mark. Our damage may be among any element and has to last only a picosecond or less, whereas a measurement is put down to one element, and sees only defects that last far longer.", "crystal_in_r²SCAN": {"name": "InGaAs2 (CuAu-ordered zinc blende structure)", "axes_in_which_directions_are_indexed_Å": {"a": [4.153, 4.153, 0.0], "b": [-4.153, 4.153, 0.0], "c": [0.0, 0.0, 5.921]}, "volume_per_atom_Å³": 25.53, "masses_Da": {"In": 114.82, "Ga": 69.72, "As": 74.92}, "shortest_distance_between_the_supercell's_images_Å": 17.2, "the_struck_atom's_bonds_Å": {"Ga": [2.48, 2.48], "In": [2.62, 2.62]}, "the_struck_atom's_Bader_charge": -0.73, "mean_Bader_charges": {"In": 0.78, "Ga": 0.68, "As": -0.73}}, "threshold_in_r²SCAN_for_any_lasting_damage": {"least_found": {"eV": 9.52, "direction": "about 3° off [1 1 1], 70° from pointing at a bonded neighbour"}, "mean_over_random_directions": {"eV": 12.8, "standard_error_eV": 1.0, "standard_error_as_percent": 7, "directions": 6, "note": "In 1 of its 6 directions, the kick empties a site of another element, and none of As."}}, "threshold_in_r²SCAN_for_a_vacancy_and_an_interstitial": {"least_found": {"eV": 9.52, "direction": "about 3° off [1 1 1], 70° from pointing at a bonded neighbour"}, "mean_over_random_directions": {"eV": 12.8, "standard_error_eV": 1.0, "standard_error_as_percent": 7, "directions": 6, "note": "In 1 of its 6 directions, the kick empties a site of another element, and none of As."}}, "by_direction_in_r²SCAN": [{"direction": "about 3° off [1 1 1], 70° from pointing at a bonded neighbour", "unit_vector": [0.044, 0.83, 0.556], "for_any_lasting_damage_eV": 9.52, "for_a_vacancy_and_an_interstitial_eV": 9.52}, {"direction": "about 3° off [−1 −1 −1], 2° from pointing at a bonded neighbour", "unit_vector": [0.038, -0.793, -0.609], "for_any_lasting_damage_eV": 11.4, "for_a_vacancy_and_an_interstitial_eV": 11.4, "note": "The site that is emptied is one of In."}, {"direction": "about 3° off [1 −1 1], 5° from pointing at a bonded neighbour", "unit_vector": [0.794, 0.04, 0.607], "for_any_lasting_damage_eV": 9.52, "for_a_vacancy_and_an_interstitial_eV": 9.52, "note": "The site that is emptied is one of Ga."}, {"direction": "about 3° off [1 −1 −1], 66° from pointing at a bonded neighbour", "unit_vector": [0.79, -0.034, -0.612], "for_any_lasting_damage_eV": 10.4, "for_a_vacancy_and_an_interstitial_eV": 10.4}, {"direction": "random direction 1, along [0.53 −1 −0.79], 57° from pointing at a bonded neighbour", "unit_vector": [0.781, -0.241, -0.577], "for_any_lasting_damage_eV": 11.4, "for_a_vacancy_and_an_interstitial_eV": 11.4}, {"direction": "random direction 2, along [1 −0.03 0.14], 47° from pointing at a bonded neighbour", "unit_vector": [0.719, 0.68, 0.139], "for_any_lasting_damage_eV": 11.4, "for_a_vacancy_and_an_interstitial_eV": 11.4}, {"direction": "random direction 3, along [−1 0.25 0.08], 41° from pointing at a bonded neighbour", "unit_vector": [-0.856, -0.512, 0.076], "for_any_lasting_damage_eV": 16.4, "for_a_vacancy_and_an_interstitial_eV": 16.4}, {"direction": "random direction 4, along [−1 0.89 0.53], 12° from pointing at a bonded neighbour", "unit_vector": [-0.928, -0.052, 0.368], "for_any_lasting_damage_eV": 10.4, "for_a_vacancy_and_an_interstitial_eV": 10.4, "note": "The site that is emptied is one of Ga."}, {"direction": "random direction 5, along [1 −0.15 −0.7], 42° from pointing at a bonded neighbour", "unit_vector": [0.657, 0.49, -0.573], "for_any_lasting_damage_eV": 15.0, "for_a_vacancy_and_an_interstitial_eV": 15.0}, {"direction": "random direction 6, along [1 −0.47 −0.69], 56° from pointing at a bonded neighbour", "unit_vector": [0.794, 0.288, -0.535], "for_any_lasting_damage_eV": 12.5, "for_a_vacancy_and_an_interstitial_eV": 12.5}], "structures": {"about": "Lengths are in Å, positions are Cartesian, and atoms are counted from 0.", "primitive_cell": {"symbols": ["In", "Ga", "As", "As"], "cell": [[4.1531, 0.0, 0.0], [0.0, 4.1531, 0.0], [0.0, 0.0, 5.9211]], "positions": [[0.0, 0.0, 0.0], [2.0765, 2.0765, 2.9606], [0.0, 2.0765, 1.5979], [2.0765, 0.0, 4.3232]]}, "struck_atom_of_the_primitive_cell": 2, "supercell_in_primitive_vectors": [[3, 0, 2], [0, 3, 2], [-3, 0, 2]], "struck_atom_of_the_supercell": {"number": 2, "starts_at": [-8.306, 2.077, 13.44]}}, "run_times": ["a leg of a r²SCAN trajectory in VASP, 163 runs (144 atoms): 546 to 4,092 s each on 32 vCPUs (AMD EPYC, Intel Xeon).", "r²SCAN relaxation after a trajectory, in VASP, 17 runs (144 atoms): 830 to 5,808 s each on 32 vCPUs (AMD EPYC, Intel Xeon)."]}